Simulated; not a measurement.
{"formula": "Tl2CuPdF6", "space_group": "I4/mmm", "property": "effective masses", "method": {"name": "r²SCAN without spin–orbit coupling or phonons, as the bare bands' conductivity masses, averaged over each edge's carriers at 300 K", "program": "The DFT code and BoltzTraP2 26.3.1", "known_error": "We have no test on magnets, whose masses depend strongly on the functional."}, "notes": ["A carrier's mass is the harmonic mean over directions.", "The distance to the next band is the least at one k-point, among the states within 0.1 eV of the edge.", "Spin–orbit coupling on its heavy atoms can change the masses markedly.", "The moments are held in their order, which a real crystal may have lost at 300 K. Another order, even of nearly the same energy, can halve or double a heavy mass.", "The remaining notes are on the crystal's structure and ground state.", "r²SCAN can choose the wrong magnetic order, or give one to a crystal that really has none."], "caution": "Some of these results are doubtful; see the notes after them.", "values": {"electron_mass_mₑ": 1.7, "electron_masses_by_direction_mₑ": {"in the ab plane": 1.5, "along c": 2.6}, "electron_density_of_states_mass_mₑ": 1.6, "effective_density_of_conduction_states_at_300_K_per_cm3": 4.9e+19, "distance_to_the_next_conduction_band_of_its_spin_eV": 0.25, "hole_mass_mₑ": 1.7, "hole_masses_by_direction_mₑ": {"in the ab plane": 4.0, "along c": 0.78}, "hole_density_of_states_mass_mₑ": 3.3, "effective_density_of_valence_states_at_300_K_per_cm3": 1.5e+20, "distance_to_the_next_valence_band_of_its_spin_eV": 0.32}, "structure": {"cell": {"a": 5.808, "c": 8.842}, "sites": [["Tl", "4d", 0, 0.5, 0.25], ["Cu", "2a", 0, 0, 0], ["Pd", "2b", 0, 0, 0.5], ["F", "4e", 0, 0, 0.2574], ["F", "8h", 0.2342, 0.2342, 0]], "relaxed_in": "r²SCAN", "starting_structure": "a calculated one from the Open Quantum Materials Database"}, "ground_state": {"method": "r²SCAN", "program": "dft", "energy_above_hull_meV_per_atom": 6, "magnetic_order": "antiferromagnetic"}, "notes_on_the_results": {"notes": ["The gap of these bands, 1.03 eV, is well under HSE06's, 3.18, but HSE06 can overstate the gaps of such compounds, so either may be the nearer.", "The magnetic cell is twice as large as the crystal's primitive cell. That folds the bands, so the next band can be the same one, brought from another wavevector.", "The remaining notes are on the crystal's structure and ground state.", "The crystal's relaxation began in space group Fm-3m with 10 atoms in the primitive cell, and didn't keep that symmetry.", "Against the structure on which the magnetic orders were first compared, the lowest one's relaxation strains the crystal by up to 5.4% and shifts atoms by up to 0.13 Å.", "Without a U, the gap in r²SCAN of a compound with moments on an open d shell can be several times too narrow."]}, "run_times": {"this_property": ["r²SCAN single point with band energies, 5 runs (20 atoms, 150 k-points, spin-polarised): from 11 s (bands at 30 k-points) to 63 s (bands at 215 k-points) on 16 vCPUs, summing to 3.0 min.", "BoltzTraP2, band interpolation and Boltzmann transport (20 atoms, 8 bands, 453 irreducible k-points): 5 s on 4 vCPUs (Intel Xeon).", "Together these used 48 vCPU-minutes."]}}